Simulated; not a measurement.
{"fragment": "Si3H8", "formula": "Si3H8", "covered_by": "CO*, 6 in the cell, or 5.7 a nm²", "face": "δ-Ni₂Si(100)", "about": "Part of a network of reactions for the thermal atomic layer deposition of Ni2Si on itself. The slab was cut from the crystal at rev-vdW-DF2's lattice (a = 5.016, b = 3.715, c = 7.040 Å), and is 6.9 Å thick, with its lowest 44% of atoms held and Ni outermost. In rev-vdW-DF2 it had the lowest surface energy, by only 1 to 3%, of 57 endings of 9 low-index faces that aren't polar, each in its smallest cell, at chemical potentials midway between those of the film's equilibria with its two neighbouring solids. In rev-vdW-DF2's tests of this slab with Cl, CO and an adatom, a finer k-mesh than the energies' moved an energy of adsorption by up to 0.007 eV (0.5%), a wider cell (where the site was the same) by 0.009 eV (0.7%), and more held layers by 0.07 eV (5.0%), where the percentages are of those energies' mean size. The film is taken to be this form of the crystal, though it may grow in another, or be amorphous.", "method": "Plane-wave PAW DFT in our DFT code. rev-vdW-DF2 made the structures and vibrations, from starts that learned potentials proposed, and r²SCAN+rVV10, optB88-vdW and RPBE are single points on those structures. optB88-vdW is close kin to rev-vdW-DF2, so their agreement shows little. RPBE has no dispersion, so it binds large fragments too weakly, to the slab and to each other. A star marks what is adsorbed. Energies are electronic, with no zero-point energy unless they say so. PET-MAD ran with D3 dispersion. The slab is Ni48Si24, with its lowest 32 atoms held, in a cell of 1.05 nm² by 27.5 Å, with a dipole correction. Its k-mesh is 2×2 shifted for structures and 3×3 for energies, which are extrapolated from a Gaussian smearing of 0.2 eV. Each energy had a search for lower electronic states. rev-vdW-DF2's also tested for a magnet, and the other methods have spin only where it found one. In a bond or a structure the slab's atoms are marked (s) and the layer's (l), and z is from the slab's highest atom under the layer alone. Atoms count as bonded within 1.22 times the sum of their covalent radii plus 0.1 Å, and hollows of different stacking aren't told apart. Wavenumbers are with the slab held still, so by the reduced mass the stretch of a bond to one of its atoms is too low, by up to about half where that atom is much the lighter. The layer is held still too, so the stretch of a heavy atom's bond to one of its light atoms can be several times too low. The layer's copies are spectators, and whatever the equation names is added to them. Every structure has that same count, which stay whole on the slab but are arranged anew, and its energy is taken against the layer alone, as its own search arranged it, which needn't be the lowest way. What is added can squeeze the spectators into the rest of a small cell, which can cost more than on a wide face at this coverage. Only a metal atom that is added, bare or in a complex, may bond to spectators, and not if one of its ligands is their like. Any other bond to one counts as another species, and so as another step. Whether such a layer would form, or last at a process's temperature, isn't tested here.", "the_layer_alone_in_rev-vdW-DF2": {"copies_by_their_bonds": {"C to 1 Ni": 6}}, "known_errors": ["Against 9 binding energies of H, O and small molecules on Ru, Rh and Ir, derived from measurements, the mean absolute error was 0.33 eV (29% of the mean size) in rev-vdW-DF2, 0.49 (43%) in r²SCAN+rVV10, 0.33 (29%) in optB88-vdW and 0.29 (25%) in RPBE. In rev-vdW-DF2, all of them were too strong. RPBE's error is mostly that of NH₃ and two alkanes, which it binds too weakly or not at all. In rev-vdW-DF2, 7 differences between them of over 0.2 eV (0.61 on average) were 25% off, and 100% had the right sign. So rev-vdW-DF2 missed our pass mark (0.2 eV and 25%, with differences under 50% off and 85% right in sign). Trends between faces are barely tested. No measured case had a halogen, a precursor or a large ligand, or was on Mo or a compound.", "That check is of clean faces. Among spectators only two values were checked, water's binding among O on Ru and CO's barrier to burning among O on Rh (with 0.44 of a layer, against the measured 0.5), and the mean absolute error was 0.18 eV (20% of the mean size) in rev-vdW-DF2, 0.33 (37%) in r²SCAN+rVV10, 0.18 (21%) in optB88-vdW and 0.27 (30%) in RPBE. These are too few for a pass.", "A lower arrangement may exist. A fragment that is no step's reactant has seldom had such a start.", "Of 161 random states and tops on covered faces, a search twice as long from another seed found one lower by over 0.1 eV for 29 (18%), by 1.12 eV at most, and only a higher one for 25. It found one for 1 of the 2 that had none.", "In 14 random cases with no spin in the narrower cells, VASP's r²SCAN+rVV10 gave the saddles' heights over their two ends within 0.008 eV of this program's on average (1.0% of their mean size), and 0.04 eV at worst."], "search": "The learned potential PET-MAD relaxed 56 starts, and then 32 changes to the lowest. The starts brought the free molecule down onto the layer or into a hole in it, or took its poses from the clean face, so a lower form may lie behind a barrier. Some were set aside, as it broke up (11 starts). Another learned potential relaxed the lowest again. DFT relaxed 5 of the proposed structures.", "reaction": "Si3H8(g) → Si3H8*", "its_energy_eV": {"covered": {"rev-vdW-DF2": -1.44, "r²SCAN+rVV10": -1.68, "optB88-vdW": -1.46, "RPBE": -0.21, "range": "1.47 eV, 123% of their mean size (0.24 eV without RPBE)", "signs": "agree"}, "clean": {"rev-vdW-DF2": -3.5, "r²SCAN+rVV10": -3.94, "optB88-vdW": -3.22, "RPBE": -2.22}}, "rise_from_the_clean_face_eV": {"rev-vdW-DF2": 2.05, "r²SCAN+rVV10": 2.26, "optB88-vdW": 1.76, "RPBE": 2.01, "range": "0.50 eV, 25% of their mean size (0.50 eV without RPBE)", "signs": "agree"}, "entrance": "PET-MAD pressed the molecule through the layer onto the slab and lifted it off in several ways, and DFT relaxed only the highest point of the lowest one or two, with the height of its centre held and springs that keep its bonds from stretching far, which can raise it. A point whose layer then moved by over 0.8 Å is passed over, so the easiest way in may be lower. It lay 4.7 Å from the slab, and at -0.21 eV against the free molecule in rev-vdW-DF2. So no clear barrier over the gas was seen, but the potential may hide one further in. The layer moved by up to 0.3 Å in that relaxation, so a point further in may lie higher.", "in_rev-vdW-DF2": {"bonded": "Si to 2 Ni; H to 1 Ni (×2)", "bonded_on_the_clean_face": "Si to 1 Ni and 1 Si; Si to 2 Ni (×2); H to 1 Ni (×3)", "bonds_to_the_slab_Å": {"Si8–Ni(s)": [2.28, 2.36], "H9–Ni(s)": [1.57], "H11–Ni(s)": [1.55]}, "own_bonds_Å": {"Si1–H2": 1.49, "Si1–H3": 1.49, "Si1–H4": 1.49, "Si1–Si5": 2.34, "Si5–H6": 1.5, "Si5–H7": 1.49, "Si5–Si8": 2.35, "Si8–H9": 1.76, "Si8–H10": 1.49, "Si8–H11": 1.77}, "bader_charge_e": 0.09, "bader_charges_e": {"Si1": 2.0, "Si5": 1.34, "Si8": 1.32}, "work_function_eV": {"the_layer_alone": 5.7, "with_it": 5.33}, "wavenumbers_cm-1": "38 50 87 92 125 170 198 243 354 361 407 426 450 491 507 647 654 704 759 843 856 897 912 922 938 1587 1666 2132 2149 2153 2165 2177 2203", "to_the_nearest_spectators_Å": ["H10–C(l) 2.79", "H7–C(l) 2.80", "Si1–O(l) 3.53"], "structure_Å": "Si1 0.00 0.00 4.27; H2 -0.35 0.72 5.53; H3 0.10 0.98 3.15; H4 1.32 -0.69 4.43; Si5 -1.60 -1.59 3.66; H6 -1.75 -2.68 4.67; H7 -2.93 -0.96 3.43; Si8 -0.74 -2.64 1.74; H9 0.28 -1.33 1.16; H10 0.34 -3.50 2.30; H11 -1.99 -3.86 1.49; Ni(s) -0.12 -1.67 -0.32; Ni(s) -1.87 -3.53 -0.02; C(l) 2.89 -4.12 1.34; C(l) -5.11 -1.18 1.68; O(l) 2.93 1.41 2.89"}, "doubts": ["Some of these results are doubtful; see the notes after them."], "notes_on_the_results": {"doubts": ["On PET-MAD 11 of 56 starts of Si3H8* broke up, so it may split where it reaches the slab, as most of those starts put it in a ready hole in the layer. Its state is only the lowest that stayed whole.", "On PET-MAD 71 of 112 starts of Si3H8* on the clean face broke up, so it may split as it lands. Its state is only the lowest that stayed whole."]}, "run_times": ["a search for a fragment's layers with the learned potential PET-MAD (112 atoms): 4,357 s on 16 vCPUs (AMD EPYC).", "anneals by molecular dynamics, and relaxations with a learned potential, and not DFT (84 atoms): 110 s on one shared H100.", "relaxations with a learned potential, and not DFT, 2 runs (84 to 95 atoms): 2 s each on one shared H100.", "rev-vdW-DF2 relaxation of a slab in our DFT code, 10 runs (84 to 95 atoms): 111 to 353 s each on 16 vCPUs (AMD EPYC, Intel Xeon).", "rev-vdW-DF2 single point on a slab in our DFT code, with a search for lower electronic states, 5 runs (84 to 95 atoms): 38 to 860 s each on 16 vCPUs (AMD EPYC, Intel Xeon).", "a search for a fragment's poses with the learned potential PET-MAD (83 atoms): 1,081 s on 16 vCPUs (AMD EPYC).", "a search for a fragment's poses among spectators with the learned potential PET-MAD (95 atoms): 1,136 s on 16 vCPUs (AMD EPYC).", "r²SCAN+rVV10 single point on a slab in our DFT code, with a search for lower electronic states, 3 runs (84 to 95 atoms): 196 to 442 s each on 16 vCPUs (AMD EPYC, Intel Xeon).", "optB88-vdW single point on a slab in our DFT code, with a search for lower electronic states, 3 runs (84 to 95 atoms): 74 to 79 s each on 16 vCPUs (Intel Xeon).", "RPBE single point on a slab in our DFT code, with a search for lower electronic states, 3 runs (84 to 95 atoms): 55 to 106 s each on 16 vCPUs (Intel Xeon).", "rev-vdW-DF2 force constants of an adsorbate by finite differences in our DFT code, 2 runs (95 atoms): 608 to 723 s each on 16 vCPUs (AMD EPYC, Intel Xeon).", "rev-vdW-DF2 relaxation with a molecule's height held in our DFT code, with the learned potential PET-MAD choosing the steps, 2 runs (95 atoms): 106 to 142 s each on 16 vCPUs (AMD EPYC, Intel Xeon)."]}